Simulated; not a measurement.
{"formula": "CaCoIn4", "space_group": "Cmcm", "property": "electric field gradients and quadrupole couplings", "method": {"name": "r²SCAN", "program": "dft", "known_error": "In our tests on 74 crystals, none a known magnet or with a U, 83 quadrupole couplings lay typically 10% from the measured ones, but small ones can be far off, and in four salts with nearly degenerate d orbitals Fe's Mössbauer splittings were mostly 1.6 to 3 times too large."}, "notes": ["The gradients are for atoms at rest. Vzz is the tensor's principal value of largest size. A coupling is the size of eQVzz/h, for the isotope's tabulated quadrupole moment Q (Stone, IAEA, INDC(NDS)-0833, 2021). A site's number counts its element's sites in the structure's order.", "Spin–orbit coupling is left out, which can move the gradients at and beside In. In our tests it moved some heavy elements' by next to nothing, and Bi's in Bi₂Se₃ by over half.", "The gradients are those of the magnetic state, whose order, uneven filling of the orbitals or slight distortion can give a site a gradient or an asymmetry that the structure's symmetry forbids. Where it makes a site's atoms differ, the largest is given. An NQR line leaves out the hyperfine field of that order, which would split it.", "The remaining notes are on the crystal's structure and ground state.", "r²SCAN puts the magnetic metals Cr, Fe and Co too low in energy beside many of their compounds, so one that has been made can seem unstable, most of all where that element is among its competing phases.", "r²SCAN can give a metal moments that are too large, or that the real one lacks, and can choose the wrong order."], "caution": "Some of these results are doubtful; see the notes after them.", "values": {"sites": {"Ca": {"Vzz_1e21_V_per_m2": 1.64, "asymmetry": 0.04, "isotope": "43Ca", "quadrupole_coupling_size_MHz": 1.62, "highest_NQR_line_MHz": 0.346}, "Co": {"Vzz_1e21_V_per_m2": 4.9, "asymmetry": 0.92, "isotope": "59Co", "quadrupole_coupling_size_MHz": 49.8, "highest_NQR_line_MHz": 9.7}, "In1": {"Vzz_1e21_V_per_m2": 5.74, "asymmetry": 0.94, "Vzz_axis": "along c", "isotope": "115In", "quadrupole_coupling_size_MHz": 107, "highest_NQR_line_MHz": 16.5}, "In2": {"Vzz_1e21_V_per_m2": -14.5, "asymmetry": 0.02, "Vzz_axis": "along b (towards a neighbouring Co)", "isotope": "115In", "quadrupole_coupling_size_MHz": 271, "highest_NQR_line_MHz": 45.1}, "In3": {"Vzz_1e21_V_per_m2": -9.53, "asymmetry": 0.94, "Vzz_axis": "at 38° to its shortest bond (to Co)", "isotope": "115In", "quadrupole_coupling_size_MHz": 178, "highest_NQR_line_MHz": 27.4}}}, "structure": {"cell": {"a": 4.372, "b": 16.829, "c": 7.444}, "sites": [["Ca", "4c", 0, 0.3739, 0.25], ["Co", "4c", 0, 0.7264, 0.25], ["In", "4a", 0, 0, 0], ["In", "4c", 0, 0.5713, 0.25], ["In", "8f", 0, 0.1864, 0.0477]], "relaxed_in": "r²SCAN", "starting_structure": "a calculated one from the Alexandria database"}, "ground_state": {"method": "r²SCAN", "program": "dft", "energy_above_hull_meV_per_atom": 68, "magnetic_order": "antiferromagnetic"}, "notes_on_the_results": {"notes": ["At In1, a coarser mesh of k-points changes the gradient by 5%.", "By Löwdin's projections, In1's p orbital along the axis of Vzz holds 0.61 electrons, and the two across it 0.70 each on average; In2's p orbital along the axis of Vzz holds 0.82 electrons, and the two across it 0.62 each on average; In3's p orbital along the axis of Vzz holds 0.84 electrons, and the two across it 0.72 each on average. These counts move charge from anions to cations, so they compare only between sites with like neighbours, and to about 0.03 electron. In our tests an imbalance of under 0.2 electron followed the gradient poorly.", "At Ca and Co, a coarser mesh of k-points may change the gradient by up to a quarter, or by 0.04 × 10²¹ V/m² where it is small.", "Where the asymmetry is near 1, Vzz's sign and axis say little.", "The remaining notes are on the crystal's structure and ground state.", "Another structure of this formula, one built by analogy with a form of CaRhIn₄, in space group Pmma, lies 10 meV per atom below the crystal."]}, "run_times": {"this_property": ["r²SCAN single point with electric field gradients, with its SCF unconverged, 4 runs (24 atoms, spin-polarised): from 12 min (160 k-points) to 63 min (360 k-points) on 16 vCPUs (Intel Xeon), summing to 1.8 h.", "r²SCAN single point with electric field gradients, 2 runs (24 atoms, spin-polarised): 12 min (360 k-points) and 18 min (160 k-points) on 32 vCPUs.", "r²SCAN single point, with its SCF unconverged (24 atoms, 160 k-points, spin-polarised): 11 min on 16 vCPUs (Intel Xeon).", "r²SCAN single point (24 atoms, 160 k-points, spin-polarised): 14 min on 32 vCPUs (Intel Xeon).", "Together these used 56 vCPU-hours."]}}